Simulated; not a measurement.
{"formula": "TaTe2", "space_group": "C2/m", "property": "Raman spectrum", "method": {"name": "harmonic modes at Γ, from force constants by displacements in r²SCAN+rVV10", "program": "The DFT code, with our own scripts for the modes and their symmetries", "known_error": "In our tests on 8 metals, half of 23 measured Raman lines were met within 2.1%, but three were 13 to 15% off."}, "notes": ["Only a few kinds of bond are examined in naming a mode's motion, so it may also stretch others.", "The lines' areas aren't calculated.", "The k-points can move a metal's low modes far: in our tests a denser mesh raised one by half in one metal, and made a large imaginary one real in another.", "Wavevectors q are in the reciprocal axes of the conventional cell.", "The values leave out spin–orbit coupling."], "caution": "Some of these results are doubtful; see the notes after them.", "structure": {"cell": {"a": 14.876, "b": 3.662, "c": 9.475, "beta": 111.43}, "sites": [["Ta", "2a", 0, 0, 0], ["Ta", "4i", 0.3611, 0, 0.71], ["Te", "4i", 0.0058, 0, 0.3064], ["Te", "4i", 0.295, 0, 0.3804], ["Te", "4i", 0.3525, 0, 0.986]], "relaxed_in": "r²SCAN+rVV10", "starting_structure": "a measured one from the Crystallography Open Database"}, "values": {"lines_allowed_by_symmetry": 12, "strongest_line_cm-1": null, "strongest_line_percent_of_area": null, "strongest_line_efficiency_1e-9_per_cm_per_sr": null, "total_efficiency_1e-9_per_cm_per_sr": null, "lines": [{"frequency_cm-1": 52, "symmetry": "Ag", "kinetic_energy_and_motion": "Te 60%, Ta 40%"}, {"frequency_cm-1": 64, "symmetry": "Bg", "kinetic_energy_and_motion": "Ta 51%, Te 49%"}, {"frequency_cm-1": 82, "symmetry": "Ag", "kinetic_energy_and_motion": "Te 56%, Ta 44%"}, {"frequency_cm-1": 108, "symmetry": "Bg", "kinetic_energy_and_motion": "Te 93%"}, {"frequency_cm-1": 110, "symmetry": "Ag", "kinetic_energy_and_motion": "Te 97%"}, {"frequency_cm-1": 112, "symmetry": "Bg", "kinetic_energy_and_motion": "Te 96%"}, {"frequency_cm-1": 133, "symmetry": "Ag", "kinetic_energy_and_motion": "Te 94%"}, {"frequency_cm-1": 144, "symmetry": "Bg", "kinetic_energy_and_motion": "Te 61%, Ta 39%; stretches Ta–Te"}, {"frequency_cm-1": 151, "symmetry": "Ag", "kinetic_energy_and_motion": "Te 94%"}, {"frequency_cm-1": 158, "symmetry": "Ag", "kinetic_energy_and_motion": "Te 86%"}, {"frequency_cm-1": 188, "symmetry": "Ag", "kinetic_energy_and_motion": "Te 61%, Ta 39%; stretches Ta–Te"}, {"frequency_cm-1": 218, "symmetry": "Ag", "kinetic_energy_and_motion": "Te 52%, Ta 48%; stretches Ta–Te"}], "optical_modes_by_where_symmetry_allows_them": {"Raman": "8Ag + 4Bg", "infrared": "4Au + 8Bu"}}, "ground_state": {"method": "r²SCAN+rVV10", "program": "dft", "energy_above_hull_meV_per_atom": 0, "magnetic_order": "none"}, "notes_on_the_results": {"notes": ["In r²SCAN+rVV10 the crystal has no gap, so any laser would be in resonance.", "Its harmonic spectrum, by frozen waves, has a mode of 24i cm⁻¹ at q = (3/4, 1/4, −1/2), so the crystal may distort at 0 K, and all of this is for the undistorted structure."]}, "run_times": {"this_property": ["r²SCAN+rVV10 finite-difference Γ-point phonons with their ground state (9 atoms, 441 k-points): 11 min on 16 vCPUs (AMD EPYC)."]}}